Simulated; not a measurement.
{"formula": "Pd8InGa2", "space_group": "Immm", "property": "orbital make-up of the electronic states", "method": {"name": "r²SCAN, with Löwdin's projections of the states", "program": "our DFT code", "known_error": "In our tests on 61 crystals, our DFT code and VASP agreed within 0.05 eV on a centre and 1 point on a share nine times in ten, but another choice of orbitals often changes a share by 10 to 60% of itself, and typically moves a centre by 0.1 eV, or by 0.3 for an early metal's d and 0.7 for a metal's p."}, "notes": ["Our DFT code projects the states on free atoms' orbitals, made orthogonal by Löwdin's method, and our own script averages over energy, so counts and shares are approximate.", "A shell's centre is the mean energy of the middle 80% of its filled states, over all its element's atoms, and its marks are the means around their 10% and 90% points. Its count includes its share of the bonds, so a formally empty shell has one too.", "Energies are from the Fermi level, and states are counted down to −12 eV, or −17 for In 5s, In 5p, Ga 4s and Ga 4p. A shell may have gaps between its marks, so its centre is a mean and needn't be a level. Weight in a distant band can pull a mark far out, and the centre too.", "Densities of states are of both spins, and are converged to about 5%, except beside narrow peaks and in dips. Those at the Fermi level are averaged over about 0.1 eV, so beside a steep edge they take in its tail.", "The rest of the states lies in shells that aren't named, such as most elements' outer s, or in no orbital, as between the atoms. Most metals' empty p shells aren't projected on, so their neighbours' counts and shares take in part of that weight.", "These states are calculated without spin–orbit coupling, which would split In 5p."], "structure": {"cell": {"a": 4.069, "b": 6.884, "c": 12.197}, "sites": [["Pd", "4g", 0, 0.3027, 0], ["Pd", "4i", 0, 0, 0.1509], ["Pd", "8l", 0, 0.2215, 0.3358], ["In", "2b", 0, 0.5, 0.5], ["Ga", "4j", 0.5, 0, 0.3148]], "relaxed_in": "r²SCAN", "starting_structure": "a calculated one from the Alexandria database"}, "values": {"filled_shells": {"Pd 4d": {"electrons_per_atom": 9.3, "centre_eV": -2.7, "lower_mark_eV": -4.6, "upper_mark_eV": -1.0}, "In 5s": {"electrons_per_atom": 1.1, "centre_eV": -6.27, "lower_mark_eV": -7.7, "upper_mark_eV": -1.4}, "In 5p": {"electrons_per_atom": 1.9, "centre_eV": -3.71, "lower_mark_eV": -5.7, "upper_mark_eV": -1.1}, "Ga 4s": {"electrons_per_atom": 1.2, "centre_eV": -6.93, "lower_mark_eV": -8.4, "upper_mark_eV": -1.7}, "Ga 4p": {"electrons_per_atom": 2.0, "centre_eV": -3.62, "lower_mark_eV": -5.5, "upper_mark_eV": -0.7}}, "states_at_the_fermi_level_per_eV_per_atom": 0.3, "mean_states_per_eV_per_atom_in_ranges_from_the_fermi_level": {"−1.5 to 0 eV": 1.07, "−0.3 to 0 eV": 0.34, "0 to 0.3 eV": 0.3, "0 to 1.5 eV": 0.3}, "shares_at_the_fermi_level_percent": {"Pd 4d": 54, "Ga 4p": 19, "In 5p": 7, "Ga 4s": 4, "In 5s": 3, "the rest": 14}, "states_at_the_fermi_level_per_eV_per_atom_of_its_element": {"Pd 4d": 0.22, "In 5s": 0.1, "In 5p": 0.22, "Ga 4s": 0.071, "Ga 4p": 0.31}}, "ground_state": {"method": "r²SCAN", "program": "our DFT code", "energy_above_hull_meV_per_atom": 36, "magnetic_order": "none"}, "notes_on_the_results": {"notes": ["Within 1.5 eV of the Fermi level the density of states, per eV and atom and averaged over about 0.1 eV, is highest (2.08) at the lower end of that range. Within 1.5 eV of the Fermi level it is lowest (0.26) at +0.70 eV."]}, "run_times": {"this_property": ["Our DFT code, r²SCAN single point with density of states (11 atoms, 9×9×9 k-mesh, 17×17×17 k-mesh for the density of states): 2.9 min on 16 vCPUs (Intel Xeon)."]}}